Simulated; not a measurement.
{"formula": "Sr3FeMoO7", "space_group": "I4mm", "property": "magnetic ground state among collinear orders", "method": {"name": "r²SCAN+U (U = 2.5 eV on Fe and 2.7 eV on Mo)", "program": "dft", "known_error": "On oxides and halides with a U in our tests, it told rightly whether a magnet has a net moment or is an antiferromagnet in 158 of 184, missed measured ordered moments by 0.3 μB on average, and gave an order to 10 of 11 that really have none. Its competing phases and elements may have used one too. Put on one zero, their energies agreed within 0.13 meV per atom in nine of ten, but about one magnetic run in fifty ended in another state."}, "notes": ["The moments are spins alone, and a site's is that within a sphere whose radius is about 0.4 of its atom's shortest bond. That holds only a third to three quarters of a 4d or 5d ion's spin.", "A label such as O1 counts that element's sites, in the structure's order.", "The gap in r²SCAN+U may be too narrow, but a U on Mo or W can also open a gap in a crystal that is really a metal."], "caution": "Some of these results are doubtful; see the notes after them.", "structure": {"cell": {"a": 3.968, "c": 20.563}, "sites": [["Sr", "2a", 0, 0, 0], ["Sr", "2a", 0, 0, 0.1684], ["Sr", "2a", 0, 0, 0.3666], ["Fe", "2a", 0, 0, 0.5765], ["Mo", "2a", 0, 0, 0.7786], ["O", "2a", 0, 0, 0.4817], ["O", "2a", 0, 0, 0.6897], ["O", "2a", 0, 0, 0.8737], ["O", "4b", 0, 0.5, 0.0875], ["O", "4b", 0, 0.5, 0.2818]], "relaxed_in": "r²SCAN+U (U = 2.5 eV on Fe and 2.7 eV on Mo)", "starting_structure": "a calculated one from the Materials Project"}, "values": {"magnetic_order": "antiferromagnetic", "kind_of_order_is_decided_in_this_method": true, "net_moment_μB_per_formula_unit": 0.0, "site_moments_μB": {"Fe": [3.86, -3.86], "Mo": [0.44, -0.44], "O1": [0.15, -0.15], "O2": [0.06, -0.06]}, "list_of_orders": [{"order": "the ground state's order (spins opposed in all of the Fe–Fe pairs at 3.98 Å, all of the Mo–Mo pairs at 3.98 Å, all of the Fe–Mo pairs at 4.15 Å and half at 6.73 Å)", "energy_meV_per_magnetic_atom": -180}, {"order": "spins opposed in all of the Fe–Fe pairs at 3.98 Å, all of the Mo–Mo pairs at 3.98 Å, none of the Fe–Mo pairs at 4.15 Å and half at 6.73 Å", "energy_meV_per_magnetic_atom": -179}, {"order": "spins opposed in half of the Fe–Fe pairs at 3.98 Å, half of the Mo–Mo pairs at 3.98 Å, all of the Fe–Mo pairs at 4.15 Å and half at 6.73 Å", "energy_meV_per_magnetic_atom": -99}, {"order": "parallel spins", "energy_meV_per_magnetic_atom": 0}, {"order": "Fe opposed to Mo (spins opposed in none of the Fe–Fe pairs at 3.98 Å, none of the Mo–Mo pairs at 3.98 Å, all of the Fe–Mo pairs at 4.15 Å and all at 6.73 Å)", "energy_meV_per_magnetic_atom": 0.3}]}, "ground_state": {"method": "r²SCAN+U", "program": "dft", "energy_above_hull_meV_per_atom": 5}, "notes_on_the_results": {"notes": ["By their coarse meshes of k-points, the list's energies can be several meV off.", "Spins are opposed in all of the Fe–Fe pairs at 3.97 Å and in all of the Mo–Mo pairs at 3.97 Å. The pairs that O bridges at over 140° are Fe–O–Fe at 3.97 Å (167°), all opposed; Mo–O–Mo at 3.97 Å (176°), all opposed; and Fe–O–Mo at 4.15 Å (180°), all opposed.", "This is the lowest state found from nine collinear starts. The list's distances and energies, per Fe or Mo atom, are from rougher runs with fewer k-points, on the structure relaxed from parallel spins. With the two compared states relaxed and with the full k-points, this state lies 184 meV per Fe or Mo atom below parallel spins. The list leaves out further states, from −99 up. In the list, the states at 0 and +0.3 are metals.", "The electrons with a U may settle in several states, and this is the lowest that a search found in this cell."]}}